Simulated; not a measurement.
{"formula": "NiB", "space_group": "Cmcm", "property": "dilute substitutional solute", "of": {"solute": "C", "on_the_site_of": "B"}, "method": {"name": "r²SCAN supercell, relaxed in a fixed cell and corrected for its strain", "program": "dft", "known_error": "In pure non-magnetic metals, plain r²SCAN missed 22 measured heats of solution by 0.13 eV on average and up to 0.5, 32 changes of volume by 0.6 Å³ and up to 3.8, with transition metals' the worst, and 18 bindings with a vacancy by 0.07 eV and up to 0.2, and all three heats at saturation were 0.3 to 0.7 eV too high; no compound was checked."}, "notes": ["One atom of C took the place of one of B in a supercell of 96 atoms that repeats every 9.4 Å, and the atoms were relaxed in the fixed cell."], "structure": {"cell": {"a": 2.917, "b": 7.308, "c": 2.964}, "sites": [["Ni", "4c", 0, 0.1467, 0.25], ["B", "4c", 0, 0.432, 0.25]], "relaxed_in": "r²SCAN", "starting_structure": "a measured one from the Crystallography Open Database"}, "values": {"replaces": "B", "heat_of_solution_from_its_element_eV": 2.08, "chemical_potential_of_the_replaced_atom_for_that_heat_from_its_element_eV": 0.0, "heat_of_solution_at_saturation_eV": 2.76, "change_of_volume_Å3_per_solute_atom": 0.1}, "ground_state": {"method": "r²SCAN", "program": "dft", "energy_above_hull_meV_per_atom": 2, "magnetic_order": "none"}, "notes_on_the_results": {"notes": ["Its heat of solution on B is 2.08 eV, counted from graphite (space group P6_3/mmc). That is for the growth of the host that favours the solute most, with a chemical potential, counted from the element at 0 K, of 0.00 eV for B, in equilibrium with elemental B. At saturation the heat on B is 2.76 eV, with chemical potentials, counted from the elements at 0 K, of −0.69 eV for C and 0.00 eV for B, in equilibrium with elemental B and solid B₁₃C₂ from the Materials Project. The higher the heat at saturation, the less dissolves there. The other elements' sites weren't calculated, and may be cheaper.", "Relaxing moves the nearest atoms: 2 B by 0.12 Å inwards; 1 Ni by 0.08 Å inwards. The C ends 0.11 Å off the site, and as nearest neighbours has 2 B at 1.61 Å and 1 Ni at 2.12 Å. By the cell's stress and the host's bulk modulus, each atom of C would hardly change the crystal's volume, by 0.1 Å³. This state has no moments, and no run started with one on the solute.", "No site between the atoms was calculated. The cell was relaxed again after the C had been pushed 0.3 Å off its place, so that no symmetry could hold it. That gained no more than 0.02 eV. A lower form may still have been missed. Zero-point motion and the entropy of vibrations are left out."]}, "run_times": {"this_property": ["Choice of a supercell: 3 s on 16 vCPUs (AMD EPYC).", "r²SCAN single point (4 atoms, 4,608 k-points): 18 s on 16 vCPUs (AMD EPYC).", "r²SCAN single point, 4 runs: from 11 s (4 atoms, 4,608 k-points) to 2.4 min (96 atoms, 192 k-points) on 16 vCPUs (AMD EPYC), summing to 4.3 min.", "r²SCAN relaxation in a fixed cell, 3 runs (96 atoms, 3×3×3 k-mesh): from 53 s (4 steps) to 2.2 min (6 steps) on 16 vCPUs (AMD EPYC), summing to 4.3 min.", "Together these used 2.4 vCPU-hours.", "Its runs, timed or not, include those on the perfect crystal, but not any shared ones behind its elements' energies and its competing phases."]}}